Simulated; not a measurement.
{"formula": "Bi4O7", "space_group": "P-1", "property": "quasiparticle band gap", "method": {"name": "G₀W₀ from r²SCAN, without phonons or spin–orbit coupling, but for the values that name the coupling", "program": "dft", "known_error": "In our tests on nine simple compounds of Tl, Pb or Bi, G₀W₀ from r²SCAN was 0.3 eV too wide on average with spin–orbit coupling."}, "notes": ["For the gap with spin–orbit coupling, each band edge is moved as the coupling moves it in r²SCAN.", "The DFT code gives the quasiparticle levels, and our own scripts extrapolate them in plane waves and k-points and interpolate them onto a denser mesh of k-points.", "Coordinates of k are in the reciprocal axes of the conventional cell."], "values": {"band_gap_eV": 2.39, "gap_type": "indirect", "valence_top_at": "near k = (0.21, −0.29, 0.01)", "conduction_bottom_at": "zone-boundary point k = (0.5, 0.5, 0)", "least_direct_gap_eV": 2.54, "least_direct_gap_at": "near k = (0.33, 0.33, 0)", "numerical_error_eV": 0.06, "quasiparticle_weight_at_valence_top": 0.75, "quasiparticle_weight_at_conduction_bottom": 0.78, "gap_between_the_same_states_in_r²SCAN_eV": 1.53, "gap_between_the_same_states_with_bare_exchange_eV": 7.9, "band_gap_with_spin_orbit_eV": 2.35, "least_direct_gap_with_spin_orbit_eV": 2.5}, "measured": ["Measured: band gap 1.89 eV (optical gap quoted from earlier work).", "Measured: band gap 1.82 eV (powder, UV-vis diffuse reflectance)."], "structure": {"cell": {"a": 6.768, "b": 7.008, "c": 7.817, "alpha": 72.69, "beta": 88.8, "gamma": 76.67}, "sites": [["Bi", "1a", 0, 0, 0], ["Bi", "1b", 0, 0, 0.5], ["Bi", "2i", 0.2631, 0.4889, 0.3807], ["Bi", "2i", 0.2739, 0.5193, 0.875], ["Bi", "2i", 0.4837, 0.0065, 0.7586], ["O", "2i", 0.1113, 0.9113, 0.7733], ["O", "2i", 0.1017, 0.6817, 0.535], ["O", "2i", 0.1063, 0.6836, 0.1304], ["O", "2i", 0.2861, 0.0463, 0.4372], ["O", "2i", 0.2844, 0.068, 0.0234], ["O", "2i", 0.4758, 0.3759, 0.6907], ["O", "2i", 0.4739, 0.3387, 0.132]], "relaxed_in": "r²SCAN", "starting_structure": "a measured one from the Crystallography Open Database"}, "ground_state": {"method": "r²SCAN", "program": "dft", "energy_above_hull_meV_per_atom": 0, "band_gap_eV": 1.53, "band_gap_with_spin_orbit_eV": 1.49, "magnetic_order": "none"}, "notes_on_the_results": {"notes": ["On 18 k-points, with the screening and the empty bands cut off at 100 eV, G₀W₀'s gap is an unconverged 2.34 eV. Extrapolating the mesh, from 8 and 18 points, changes that by −0.02 eV. Extrapolating the basis, by runs with harder PAW files and cutoffs of up to 260 eV on a coarser mesh, and by a remainder that is fitted to higher cutoffs in small cells, changes it by +0.07 eV. An edge lies between the mesh's points, where the correction is interpolated. The numerical error is about ±0.06 eV, mostly from the basis."]}, "run_times": {"this_property": ["G₀W₀@r²SCAN quasiparticle energies with their ground state, 4 runs (22 atoms): from 15 s (2 k-points, 883 bands, 100 eV screening cutoff) to 66 s (2 k-points, 1,789 bands, 165 eV screening cutoff) on 4 vCPUs (AMD EPYC), summing to 2.8 min.", "G₀W₀@r²SCAN quasiparticle energies with their ground state, 2 runs (22 atoms): 27 s (18 k-points, 883 bands, 100 eV screening cutoff) and 2.3 min (2 k-points, 3,408 bands, 260 eV screening cutoff) on 16 vCPUs (AMD EPYC).", "r²SCAN single point with band energies, 2 runs (22 atoms, 36 k-points): 8 s (bands at 8 k-points) and 8 s (bands at 3 k-points) on 16 vCPUs (AMD EPYC).", "r²SCAN+SOC single point with band energies (22 atoms, 36 k-points, with a search for the band edges over many further k-points): 28 s on 16 vCPUs (AMD EPYC).", "Together these used 66 vCPU-minutes."]}}